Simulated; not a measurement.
{"formula": "CoCu7", "space_group": "Fm-3m", "property": "altermagnetism and spin splitting", "method": {"name": "r²SCAN", "program": "dft", "known_error": "Its classing of a given order agreed with a second analysis for all 137 antiferromagnets in our tests, so it is as sure as the calculated order and structure."}, "notes": ["The remaining notes are on the crystal's structure and ground state.", "r²SCAN puts the magnetic metals Cr, Fe and Co too low in energy beside many of their compounds, so one that has been made can seem unstable, most of all where that element is among its competing phases.", "r²SCAN can give a metal moments that are too large, or that the real one lacks, and can choose the wrong order."], "values": {"is_altermagnet": false, "largest_spin_moment_within_a_sphere_μB": 1.85}, "structure": {"cell": {"a": 7.167}, "sites": [["Co", "4a", 0, 0, 0], ["Cu", "4b", 0.5, 0.5, 0.5], ["Cu", "24d", 0, 0.25, 0.25]], "relaxed_in": "r²SCAN", "starting_structure": "a calculated one from the Alexandria database"}, "ground_state": {"method": "r²SCAN", "program": "dft", "energy_above_hull_meV_per_atom": 66, "magnetic_order": "antiferromagnetic"}, "notes_on_the_results": {"notes": ["In the calculated order, spins are opposed in 2/3 of the Co–Co pairs at 5.07 Å and in none at 7.17 Å. The real crystal's pattern can be another.", "It isn't an altermagnet, since a translation takes one spin's atoms to the other's, which makes the two spins' bands the same at every k-point. None of the orders that were searched is one."]}}